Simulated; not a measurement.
{"formula": "Sr3CaGe2", "space_group": "Ibam", "property": "electronic permittivity and Born charges", "method": {"name": "HSE06 perturbation theory, with the ions held, on the structure from r²SCAN", "program": "dft", "known_error": "In our tests of HSE06 on 19 crystals without moments, the electronic permittivity was typically 2% from the measured one, and at worst 35% too low."}, "notes": ["The indices and the reflectance, at normal incidence, hold well below the gap and above the vibrations, and the polarisability is by Clausius and Mossotti's relation. A single permittivity is a mean over directions, and the single index and the reflectance follow from the mean electronic permittivity. The principal indices are listed lowest first, and the birefringence is their spread.", "Tensors have x along a and y in the plane of a and b, and a Born tensor is that of the atom at its site's listed position, with a row for each direction of the field. An element's sites are numbered in the structure's order.", "The structure's stability wasn't tested in HSE06."], "caution": "Some of these results are doubtful; see the notes after them.", "structure": {"cell": {"a": 7.453, "b": 15.444, "c": 7.129}, "sites": [["Sr", "4a", 0, 0, 0.25], ["Sr", "8j", 0.1928, 0.3107, 0], ["Ca", "4b", 0.5, 0, 0.25], ["Ge", "8j", 0.2313, 0.6135, 0]], "relaxed_in": "r²SCAN", "starting_structure": "a calculated one from the Alexandria database"}, "values": {"electronic_permittivity": 11.9, "refractive_index": 3.45, "principal_refractive_indices": [3.378, 3.442, 3.528], "birefringence": 0.15, "reflectance_below_the_gap": 0.303, "electronic_polarisability_Å3_per_formula_unit": 38.4, "electronic_permittivity_tensor": [[11.8, 0, 0], [0, 12.4, 0], [0, 0, 11.4]], "born_charges_e": [{"site": "Sr1", "mean": 1.18, "tensor": [[1.4, 0, 0], [0, 0.9, 0], [0, 0, 1.23]]}, {"site": "Sr2", "mean": 2.34, "tensor": [[2.22, -0.29, 0], [-0.43, 2.61, 0], [0, 0, 2.2]]}, {"site": "Ca", "mean": 1.27, "tensor": [[1.29, 0, 0], [0, 1.22, 0], [0, 0, 1.3]]}, {"site": "Ge", "mean": -3.57, "tensor": [[-3.57, -0.17, 0], [0.01, -3.67, 0], [0, 0, -3.46]]}]}, "ground_state": {"method": "r²SCAN", "program": "dft", "energy_above_hull_meV_per_atom": 68, "magnetic_order": "none"}, "notes_on_the_results": {"notes": ["The DFT code puts the error of ε∞ from its k-points at 0.54, or 4.5% of its mean, which is within the 5% that we allow.", "Where the gap without exact exchange is narrow or closed, as it is here, HSE06's electronic permittivity can be far off.", "The remaining notes are on the crystal's structure and ground state.", "At its size, the gap in r²SCAN is typically 20 to 40% too narrow, by our tests, and can be under half the real one."]}, "run_times": {"this_property": ["HSE06 single point (12 atoms, 3×3×3 k-mesh): 22 s on 16 vCPUs (Intel Xeon).", "HSE06 DFPT permittivity and Born charges with their ground state (12 atoms, 3×3×3 k-mesh, 6×6×6 k-mesh for the field's response in a reduced basis, 2×2×2 k-mesh for the exact exchange in that response): 27 min on 32 vCPUs (Intel Xeon).", "Together these used 14 vCPU-hours."]}}